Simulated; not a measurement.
{"formula": "Be2Sn2AsP3", "space_group": "C2", "property": "orbital make-up of the electronic states", "method": {"name": "r²SCAN, with Löwdin's projections of the states", "program": "our DFT code", "known_error": "In our tests on 61 crystals, our DFT code and VASP agreed within 0.05 eV on a centre and 1 point on a share nine times in ten, but another choice of orbitals often changes a share by 10 to 60% of itself, and typically moves a centre by 0.1 eV, or by 0.3 for an early metal's d and 0.7 for a metal's p."}, "notes": ["Our DFT code projects the states on free atoms' orbitals, made orthogonal by Löwdin's method, and our own script averages over energy, so counts and shares are approximate.", "A shell's centre is the mean energy of the middle 80% of its filled states, over all its element's atoms, and its marks are the means around their 10% and 90% points. Its count includes its share of the bonds, so a formally empty shell has one too.", "Energies are from the valence-band top, and states are counted down to −17 eV. A shell may have gaps between its marks, so its centre is a mean and needn't be a level. Weight in a distant band can pull a mark far out, and the centre too.", "The shares of the highest filled and the lowest empty state are means over any states that are degenerate with them. Those within 0.3 eV can differ, since a flatter band nearby can outweigh that state.", "The rest of the states lies in shells that aren't named, such as most elements' outer s, or in no orbital, as between the atoms.", "These states are calculated without spin–orbit coupling, which would split Sn 5p."], "values": {"filled_shells": {"Sn 5s": {"electrons_per_atom": 1.3, "centre_eV": -8.02, "lower_mark_eV": -12.1, "upper_mark_eV": -4.7}, "Sn 5p": {"electrons_per_atom": 2.2, "centre_eV": null, "lower_mark_eV": null, "upper_mark_eV": -1.5}, "As 4s": {"electrons_per_atom": 1.4, "centre_eV": -10.91, "lower_mark_eV": -12.3, "upper_mark_eV": -6.2}, "As 4p": {"electrons_per_atom": 3.6, "centre_eV": -2.89, "lower_mark_eV": -6.2, "upper_mark_eV": -1.0}, "P 3p": {"electrons_per_atom": 3.6, "centre_eV": -3.16, "lower_mark_eV": -6.3, "upper_mark_eV": -1.2}}, "shares_within_0.3_eV_of_the_valence_band_top_percent": {"P 3p": 56, "As 4p": 25, "Sn 5p": 7, "the rest": 11}, "shares_within_0.3_eV_of_the_conduction_band_bottom_percent": {"P 3p": 30, "Sn 5s": 24, "Sn 5p": 14, "As 4p": 9, "As 4s": 2, "the rest": 21}, "shares_of_the_highest_filled_state_percent": {"P 3p": 53, "As 4p": 31, "Sn 5p": 5, "the rest": 11}, "shares_of_the_lowest_empty_state_percent": {"P 3p": 32, "Sn 5s": 29, "Sn 5p": 11, "As 4p": 10, "As 4s": 1, "the rest": 17}}, "structure": {"cell": {"a": 12.241, "b": 5.459, "c": 5.458, "beta": 116.31}, "sites": [["Be", "4c", 0.1285, 0, 0.3872], ["Sn", "4c", 0.1259, 0.5118, 0.872], ["As", "2a", 0, 0.2, 0], ["P", "2b", 0, 0.808, 0.5], ["P", "4c", 0.2499, 0.2561, 0.7005]], "relaxed_in": "r²SCAN", "starting_structure": "a calculated one from the Open Quantum Materials Database"}, "ground_state": {"method": "r²SCAN", "program": "our DFT code", "energy_above_hull_meV_per_atom": 6, "magnetic_order": "none"}, "notes_on_the_results": {"notes": ["Part of Sn 5p lies far down, among the s bands, which pull its lower mark down to −11.0 eV, and can pull its centre too, which comes out at −4.34 eV, so neither is given as a value.", "The remaining notes are on the crystal's structure and ground state.", "At its size, the gap in r²SCAN is typically 20 to 40% too narrow, by our tests, and can be under half the real one."]}, "run_times": {"this_property": ["Our DFT code, r²SCAN single point with density of states (8 atoms, 5×5×5 k-mesh, 12×12×12 k-mesh for the density of states): 28 s on 16 vCPUs (AMD EPYC)."]}}